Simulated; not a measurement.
{"formula": "NaTlBeCl4", "space_group": "P2_1/m", "property": "effective masses", "method": {"name": "r²SCAN+rVV10 without spin–orbit coupling or phonons, as the bare bands' conductivity masses, averaged over each edge's carriers at 300 K", "program": "The DFT code and BoltzTraP2 26.3.1", "known_error": "Without spin–orbit coupling, masses in compounds of Tl, Pb, Bi, Po or At can be far off, and in our tests on two lead chalcogenides were about four times the measured ones or more."}, "notes": ["A carrier's mass is the harmonic mean over directions.", "The distance to the next band is the least at one k-point, among the states within 0.1 eV of the edge.", "Spin–orbit coupling on its heavy atoms can change the masses markedly.", "Coordinates of k are in the reciprocal axes of the conventional cell.", "The remaining notes are on the crystal's structure and ground state.", "Without spin–orbit coupling, the gap in r²SCAN+rVV10 of a halide of Tl or Pb is typically about 10% too narrow.", "With spin–orbit coupling a gap in r²SCAN+rVV10 is usually too narrow, so it needn't be nearer the real one than the gap without."], "values": {"electron_mass_mₑ": 0.93, "electron_masses_by_direction_mₑ": {"at 2° from c": 0.73, "along b": 1.1, "at 2° from the normal to the bc plane": 1.1}, "electron_density_of_states_mass_mₑ": 0.91, "effective_density_of_conduction_states_at_300_K_per_cm3": 2.2e+19, "conduction_bottom_at": "Γ", "distance_to_the_next_conduction_band_eV": 0.59, "hole_mass_mₑ": 1.1, "hole_masses_by_direction_mₑ": {"normal to the ab plane": 0.76, "along b": 1.5, "along a": 1.6}, "hole_density_of_states_mass_mₑ": 1.9, "effective_density_of_valence_states_at_300_K_per_cm3": 6.3e+19, "valence_top_at": "near k = (0, 0.33, 0.5)", "distance_to_the_next_valence_band_eV": 0.0}, "structure": {"cell": {"a": 6.234, "b": 6.651, "c": 8.513, "beta": 109.52}, "sites": [["Na", "2e", 0.2226, 0.25, 0.0484], ["Tl", "2e", 0.2766, 0.25, 0.5754], ["Be", "2e", 0.7968, 0.25, 0.187], ["Cl", "2e", 0.5958, 0.25, 0.9466], ["Cl", "2e", 0.6131, 0.25, 0.3438], ["Cl", "4f", -0.0047, 0.5062, 0.7693]], "relaxed_in": "r²SCAN+rVV10", "starting_structure": "a calculated one from the Alexandria database"}, "ground_state": {"method": "r²SCAN+rVV10", "program": "dft", "energy_above_hull_meV_per_atom": 7, "magnetic_order": "none"}, "run_times": {"this_property": ["r²SCAN+rVV10 single point with band energies, 6 runs (14 atoms, 30 k-points): from 5 s (bands at 112 k-points) to 38 s (bands at 320 k-points) on 16 vCPUs, summing to 79 s.", "r²SCAN+rVV10 single point with band energies (14 atoms, 30 k-points, bands at 1 k-point): 13 s on 4 vCPUs (Intel Xeon).", "BoltzTraP2, band interpolation and Boltzmann transport (14 atoms, 5 bands, 664 irreducible k-points): 24 s on 4 vCPUs (AMD EPYC).", "Together these used 24 vCPU-minutes."]}}